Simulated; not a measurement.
{"formula": "GaAlTe3", "space_group": "Cc", "property": "band gap", "method": {"name": "HSE06, without phonons or spin–orbit coupling, but for the values that name the coupling", "program": "dft", "known_error": "In our tests on 150 semiconductors to which it gave 1 to 4 eV, HSE06 missed the measured gap by 0.3 eV on average, and was up to about 1 eV too narrow in ionic ones."}, "notes": ["HSE06's band edges were sought on its k-mesh, at points where the ground state's bands lie at or near their edges, and where its own levels pointed to a narrower gap. So a place that symmetry doesn't fix is usually taken from those bands, and is only rough.", "The change that spin–orbit coupling makes to the gap is from HSE06 made self-consistent with it.", "In our tests on 16 gaps under 4 eV, HSE06 with the coupling was 0.2 eV narrower than measured on average, and it can be 1 eV narrower in an ionic crystal.", "Coordinates of k are in the reciprocal axes of the conventional cell."], "values": {"band_gap_eV": 1.4, "gap_type": "indirect", "valence_top_at": "Γ", "conduction_bottom_at": "near k = (0.35, 1, −0.34)", "least_direct_gap_eV": 1.85, "least_direct_gap_at": "near k = (0.35, 1, −0.31)", "band_gap_with_spin_orbit_eV": 1.22, "least_direct_gap_with_spin_orbit_eV": 1.68}, "structure": {"cell": {"a": 7.243, "b": 12.686, "c": 7.218, "beta": 108.55}, "sites": [["Ga", "4a", 0, 0.2505, 0], ["Al", "4a", 0.0284, 0.0866, 0.5042], ["Te", "4a", 0.3623, 0.4225, 0.6183], ["Te", "4a", 0.3894, 0.2375, 0.1119], ["Te", "4a", 0.3994, 0.083, 0.6456]], "relaxed_in": "r²SCAN+rVV10", "starting_structure": "a calculated one, made by putting other elements into a structure from the Materials Project or the Crystallography Open Database and relaxing it with the learned potential PET-OMat"}, "ground_state": {"method": "r²SCAN+rVV10", "program": "dft", "energy_above_hull_meV_per_atom": 2, "band_gap_eV": 0.99, "band_gap_with_spin_orbit_eV": 0.84, "magnetic_order": "none"}, "run_times": {"this_property": ["HSE06 single point with band energies, 2 runs (10 atoms): 38 s (60 k-points, bands at 6 k-points) and 57 s (18 k-points, bands at 2 k-points) on 16 vCPUs.", "HSE06+SOC single point with band energies (10 atoms, 18 k-points, bands at 2 k-points): 3.5 min on 16 vCPUs (Intel Xeon).", "Together these used 82 vCPU-minutes."]}}